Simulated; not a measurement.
{"series": "Metals through monolayer 1H-MoTe₂ with one Mo vacancy", "what_changes": "the metal", "about": "These values are gathered from the members' own records, and the series may have further members that aren't given here. A pair of members is compared in the methods that have both. The methods disagree on it if two put it in opposite orders, each by more than any stated margin, and it's otherwise too close to tell if one is within that margin. Signs are counted likewise. A percentage is null where the mean size is within the margin. Agreement between methods doesn't show that they're right.", "quantities": [{"quantity": "the barrier for one neutral atom to pass through, from where it lands on the upper face (0 where it falls into the opening; a low one can hide a deep trap, as it leaves out the energy to get away), in eV", "methods_and_checks": ["Plane-wave PAW DFT in our DFT code, on a neutral, free-standing sheet. r²SCAN+rVV10 (in TaS₂ and NbS₂, rev-vdW-DF2) relaxed the minima and paths, which the learned potential PET-MAD-S 1.6 proposed, and the other functionals are single points at its structures. The barriers are unchecked, as we found no measured one for a metal's passage through a known opening. Against related measurements, mostly on supported sheets or bulk crystals, r²SCAN+rVV10 missed two of our marks. Taking a top under the free atom's energy plus 0.3 eV as passable, it gave 4 of 5 reported outcomes (3 of them inferred with DFT's help), but not the only one that was blocked, Au at bilayer silica. For K on graphene it gave a binding 46% (0.46 eV) stronger, and a height just over 7% lower, than those on graphite, against marks of 25% and 7%. It met our marks on 6 bond lengths in graphene's holes (1.2% off on average; 4 are EXAFS fits of N-doped carbon powders) and on adatoms' sites and magnetism (5 of 6 right, but not Co's site). The search can miss a lower path or minimum. A second one, with other random starts and twice the effort, moved 5 of 58 random cases' barriers by over 0.1 eV: one down by 0.4 eV (53%), and four up by 8 to 14%. Another learned potential led DFT to a barrier over 0.1 eV lower in 2 of 27 (by 4 to 5%), and to such a deeper minimum in 1 of 28 (by 7% of its binding). Cells about twice as large moved 10 barriers by 0.05 eV on average (1.5% of their mean, but 45% of the smallest), and their binding energies by up to 7%, though the cases that depend most on the k-mesh weren't among them. In 4 cases VASP, on the same structures, differed by up to 0.02 eV in the barrier (at most 8%) and up to 0.13 eV in the binding energy (29% of that one)."], "members": [{"member": "Li", "note": "A trap lies on the path, out of which the atom has to climb about 1.2 eV in r²SCAN+rVV10, more than the barrier from above. In r²SCAN+rVV10 the cell's moment is 5 μB at the upper landing and 3 at the top, so the barrier assumes that the spin changes freely on the way. In r²SCAN+rVV10 the opening holds the atom 1.7 eV more tightly than the perfect sheet does, so getting away costs more than passing.", "r²SCAN+rVV10": 0.48, "HSE06+rVV10": 0.43, "rev-vdW-DF2": 0.36, "RPBE": 0.35}, {"member": "Na", "note": "In r²SCAN+rVV10 the cell's moment is 5 μB at the upper landing and 1 at the top, so the barrier assumes that the spin changes freely on the way.", "r²SCAN+rVV10": 1.45, "HSE06+rVV10": 1.34, "rev-vdW-DF2": 1.3, "RPBE": 1.36}, {"member": "Mg", "note": "In r²SCAN+rVV10 the opening holds the atom 3.2 eV more tightly than the perfect sheet does, so getting away costs more than passing.", "r²SCAN+rVV10": 0.0, "HSE06+rVV10": 0.0, "rev-vdW-DF2": 0.0, "RPBE": 0.0}, {"member": "Al", "note": "From above the atom relaxes as far as it does from below, so no barrier was found on the way in. What holds it back is the depth of its minimum. Another drop stopped further out, at a height of 3.7 Å and 3.3 eV higher in r²SCAN+rVV10, and the hop in from there wasn't climbed. In r²SCAN+rVV10 the opening holds the atom 4.0 eV more tightly than the perfect sheet does, so getting away costs more than passing.", "r²SCAN+rVV10": 0.0}, {"member": "K", "note": "In r²SCAN+rVV10 the cell's moment is 5 μB at the upper landing and 1 at the top, so the barrier assumes that the spin changes freely on the way.", "r²SCAN+rVV10": 2.89, "HSE06+rVV10": 2.7, "rev-vdW-DF2": 2.61, "RPBE": 2.82}, {"member": "Ca", "note": "A trap lies on the path, out of which the atom has to climb about 2.6 eV in r²SCAN+rVV10, more than the barrier from above. In r²SCAN+rVV10 the opening holds the atom 3.8 eV more tightly than the perfect sheet does, so getting away costs more than passing.", "r²SCAN+rVV10": 0.69, "HSE06+rVV10": 0.46, "rev-vdW-DF2": 0.74, "RPBE": 0.76}, {"member": "Sc", "note": "A trap lies on the path, out of which the atom has to climb about 4.6 eV in r²SCAN+rVV10, more than the barrier from above. In r²SCAN+rVV10 the opening holds the atom 7.0 eV more tightly than the perfect sheet does, so getting away costs more than passing.", "r²SCAN+rVV10": 0.18, "HSE06+rVV10": 0.01, "rev-vdW-DF2": 0.26, "RPBE": 0.23}, {"member": "Ti", "note": "A trap lies on the path, out of which the atom has to climb about 5.5 eV in r²SCAN+rVV10, more than the barrier from above. In r²SCAN+rVV10 the opening holds the atom 7.6 eV more tightly than the perfect sheet does, so getting away costs more than passing. The top is a crossing of two electronic states, and not a smooth saddle. Other functionals would put that crossing elsewhere, so their single points there are probably too low.", "r²SCAN+rVV10": 0.14, "HSE06+rVV10": 0.07, "rev-vdW-DF2": 0.15, "RPBE": 0.12}, {"member": "V", "note": "A trap lies on the path, out of which the atom has to climb about 6.0 eV in r²SCAN+rVV10, more than the barrier from above. In r²SCAN+rVV10 the opening holds the atom 6.9 eV more tightly than the perfect sheet does, so getting away costs more than passing.", "r²SCAN+rVV10": 0.07, "HSE06+rVV10": 0.12, "rev-vdW-DF2": 0.0, "RPBE": 0.01}, {"member": "Cr", "note": "A trap lies on the path, out of which the atom has to climb about 4.4 eV in r²SCAN+rVV10, more than the barrier from above. In r²SCAN+rVV10 the opening holds the atom 5.8 eV more tightly than the perfect sheet does, so getting away costs more than passing.", "r²SCAN+rVV10": 0.12, "HSE06+rVV10": 0.11, "rev-vdW-DF2": 0.11, "RPBE": 0.11}, {"member": "Mn", "note": "A trap lies on the path, out of which the atom has to climb about 4.7 eV in r²SCAN+rVV10, more than the barrier from above. In r²SCAN+rVV10 the opening holds the atom 5.5 eV more tightly than the perfect sheet does, so getting away costs more than passing.", "r²SCAN+rVV10": 0.44, "HSE06+rVV10": 0.46, "rev-vdW-DF2": 0.43, "RPBE": 0.36}, {"member": "Fe", "note": "From above the atom relaxes as far as it does from below, so no barrier was found on the way in. What holds it back is the depth of its minimum. In r²SCAN+rVV10 the opening holds the atom 5.3 eV more tightly than the perfect sheet does, so getting away costs more than passing.", "r²SCAN+rVV10": 0.0}, {"member": "Co", "note": "From above the atom relaxes as far as it does from below, so no barrier was found on the way in. What holds it back is the depth of its minimum. Another drop stopped further out, at a height of 3.0 Å and 4.2 eV higher in r²SCAN+rVV10, and the hop in from there wasn't climbed. In r²SCAN+rVV10 the opening holds the atom 4.7 eV more tightly than the perfect sheet does, so getting away costs more than passing.", "r²SCAN+rVV10": 0.0}, {"member": "Ni", "note": "A trap lies on the path, out of which the atom has to climb about 0.3 eV in r²SCAN+rVV10, more than the barrier from above. A negative barrier means that those single points put the top's structure under the landing's, so that they show no barrier at that structure. In r²SCAN+rVV10 the cell's moment is 0 μB at the upper landing and 2 at the top, so the barrier assumes that the spin changes freely on the way.", "r²SCAN+rVV10": 0.05, "HSE06+rVV10": 0.05, "rev-vdW-DF2": -0.03, "RPBE": -0.01}, {"member": "Cu", "note": "From above the atom relaxes as far as it does from below, so no barrier was found on the way in. What holds it back is the depth of its minimum. In r²SCAN+rVV10 the opening holds the atom 2.9 eV more tightly than the perfect sheet does, so getting away costs more than passing.", "r²SCAN+rVV10": 0.0}, {"member": "Zn", "note": "A trap lies on the path, out of which the atom has to climb about 2.2 eV in r²SCAN+rVV10, more than the barrier from above.", "r²SCAN+rVV10": 0.41, "HSE06+rVV10": 0.37, "rev-vdW-DF2": 0.19, "RPBE": 0.05}, {"member": "Ga", "note": "A trap lies on the path, out of which the atom has to climb about 2.1 eV in r²SCAN+rVV10, more than the barrier from above. The highest hop stays outside the sheet, on one face, so the crossing itself is easier than the barrier. In r²SCAN+rVV10 the cell's moment is 3 μB at the upper landing and 5 at the top, so the barrier assumes that the spin changes freely on the way. In r²SCAN+rVV10 the opening holds the atom 2.6 eV more tightly than the perfect sheet does, so getting away costs more than passing.", "r²SCAN+rVV10": 0.31, "HSE06+rVV10": 0.3, "rev-vdW-DF2": 0.28, "RPBE": 0.26}, {"member": "Sr", "note": "A trap lies on the path, out of which the atom has to climb about 2.3 eV in r²SCAN+rVV10, more than the barrier from above. In r²SCAN+rVV10 the opening holds the atom 2.9 eV more tightly than the perfect sheet does, so getting away costs more than passing.", "r²SCAN+rVV10": 1.24, "HSE06+rVV10": 1.12, "rev-vdW-DF2": 1.25, "RPBE": 1.3}, {"member": "Y", "note": "A trap lies on the path, out of which the atom has to climb about 4.7 eV in r²SCAN+rVV10, more than the barrier from above. In r²SCAN+rVV10 the opening holds the atom 6.9 eV more tightly than the perfect sheet does, so getting away costs more than passing.", "r²SCAN+rVV10": 0.47, "HSE06+rVV10": 0.28, "rev-vdW-DF2": 0.55, "RPBE": 0.55}, {"member": "Zr", "note": "A trap lies on the path, out of which the atom has to climb about 6.4 eV in r²SCAN+rVV10, more than the barrier from above. In r²SCAN+rVV10 the opening holds the atom 8.7 eV more tightly than the perfect sheet does, so getting away costs more than passing.", "r²SCAN+rVV10": 0.37, "HSE06+rVV10": 0.2, "rev-vdW-DF2": 0.67, "RPBE": 0.65}, {"member": "Nb", "note": "A trap lies on the path, out of which the atom has to climb about 7.2 eV in r²SCAN+rVV10, more than the barrier from above. In r²SCAN+rVV10 the opening holds the atom 9.0 eV more tightly than the perfect sheet does, so getting away costs more than passing.", "r²SCAN+rVV10": 0.35, "HSE06+rVV10": 0.13, "rev-vdW-DF2": 0.35, "RPBE": 0.43}, {"member": "Mo", "note": "A trap lies on the path, out of which the atom has to climb about 6.9 eV in r²SCAN+rVV10, more than the barrier from above. In r²SCAN+rVV10 the opening holds the atom 8.8 eV more tightly than the perfect sheet does, so getting away costs more than passing.", "r²SCAN+rVV10": 0.25, "HSE06+rVV10": 0.13, "rev-vdW-DF2": 0.36, "RPBE": 0.36}, {"member": "Ru", "note": "From above the atom relaxes as far as it does from below, so no barrier was found on the way in. What holds it back is the depth of its minimum. Another drop stopped further out, at a height of 2.7 Å and 4.8 eV higher in r²SCAN+rVV10, and the hop in from there wasn't climbed. In r²SCAN+rVV10 the opening holds the atom 6.7 eV more tightly than the perfect sheet does, so getting away costs more than passing.", "r²SCAN+rVV10": 0.0}, {"member": "Rh", "note": "A trap lies on the path, out of which the atom has to climb about 4.3 eV in r²SCAN+rVV10, more than the barrier from above. In r²SCAN+rVV10 the opening holds the atom 5.4 eV more tightly than the perfect sheet does, so getting away costs more than passing.", "r²SCAN+rVV10": 0.65, "HSE06+rVV10": 0.73, "rev-vdW-DF2": 0.55, "RPBE": 0.58}, {"member": "Pd", "note": "A trap lies on the path, out of which the atom has to climb about 2.8 eV in r²SCAN+rVV10, more than the barrier from above. In r²SCAN+rVV10 the opening holds the atom 3.3 eV more tightly than the perfect sheet does, so getting away costs more than passing.", "r²SCAN+rVV10": 0.18, "HSE06+rVV10": 0.34, "rev-vdW-DF2": 0.18, "RPBE": 0.15}, {"member": "Cd", "note": "A trap lies on the path, out of which the atom has to climb about 1.6 eV in r²SCAN+rVV10, more than the barrier from above. In r²SCAN+rVV10 the cell's moment is 4 μB at the upper landing and 2 at the top, so the barrier assumes that the spin changes freely on the way.", "r²SCAN+rVV10": 0.34, "HSE06+rVV10": 0.37, "rev-vdW-DF2": 0.37, "RPBE": 0.43}, {"member": "In", "note": "A trap lies on the path, out of which the atom has to climb about 1.9 eV in r²SCAN+rVV10, more than the barrier from above. In r²SCAN+rVV10 the cell's moment is 3 μB at the upper landing and 1 at the top, so the barrier assumes that the spin changes freely on the way. In r²SCAN+rVV10 the opening holds the atom 2.4 eV more tightly than the perfect sheet does, so getting away costs more than passing.", "r²SCAN+rVV10": 0.41, "HSE06+rVV10": 0.51, "rev-vdW-DF2": 0.37, "RPBE": 0.44}, {"member": "Sn", "note": "A trap lies on the path, out of which the atom has to climb about 2.0 eV in r²SCAN+rVV10, more than the barrier from above. In r²SCAN+rVV10 the opening holds the atom 3.0 eV more tightly than the perfect sheet does, so getting away costs more than passing.", "r²SCAN+rVV10": 0.54, "HSE06+rVV10": 0.26, "rev-vdW-DF2": 0.63, "RPBE": 0.76}, {"member": "Sb", "note": "A trap lies on the path, out of which the atom has to climb about 2.1 eV in r²SCAN+rVV10, more than the barrier from above. In r²SCAN+rVV10 the opening holds the atom 2.8 eV more tightly than the perfect sheet does, so getting away costs more than passing.", "r²SCAN+rVV10": 0.97, "HSE06+rVV10": 0.85, "rev-vdW-DF2": 0.95, "RPBE": 1.08}, {"member": "Cs", "note": "In r²SCAN+rVV10 the cell's moment is 5 μB at the upper landing and 1 at the top, so the barrier assumes that the spin changes freely on the way.", "r²SCAN+rVV10": 4.19, "HSE06+rVV10": 3.52, "rev-vdW-DF2": 4.01, "RPBE": 4.4}, {"member": "Hf", "note": "From above the atom relaxes as far as it does from below, so no barrier was found on the way in. What holds it back is the depth of its minimum. In r²SCAN+rVV10 the opening holds the atom 9.2 eV more tightly than the perfect sheet does, so getting away costs more than passing.", "r²SCAN+rVV10": 0.0}, {"member": "Ta", "note": "A trap lies on the path, out of which the atom has to climb about 7.5 eV in r²SCAN+rVV10, more than the barrier from above. In r²SCAN+rVV10 the opening holds the atom 9.9 eV more tightly than the perfect sheet does, so getting away costs more than passing.", "r²SCAN+rVV10": 0.11, "HSE06+rVV10": 0.01, "rev-vdW-DF2": 0.09, "RPBE": 0.12}, {"member": "W", "note": "A trap lies on the path, out of which the atom has to climb about 7.5 eV in r²SCAN+rVV10, more than the barrier from above. In r²SCAN+rVV10 the opening holds the atom 9.9 eV more tightly than the perfect sheet does, so getting away costs more than passing.", "r²SCAN+rVV10": 0.12, "HSE06+rVV10": 0.01, "rev-vdW-DF2": 0.25, "RPBE": 0.22}, {"member": "Re", "note": "A trap lies on the path, out of which the atom has to climb about 4.3 eV in r²SCAN+rVV10, more than the barrier from above. In r²SCAN+rVV10 the opening holds the atom 8.8 eV more tightly than the perfect sheet does, so getting away costs more than passing.", "r²SCAN+rVV10": 0.45, "HSE06+rVV10": 0.67, "rev-vdW-DF2": 0.41, "RPBE": 0.42}, {"member": "Ir", "note": "A trap lies on the path, out of which the atom has to climb about 4.8 eV in r²SCAN+rVV10, more than the barrier from above. In r²SCAN+rVV10 the opening holds the atom 6.3 eV more tightly than the perfect sheet does, so getting away costs more than passing.", "r²SCAN+rVV10": 0.59, "HSE06+rVV10": 0.66, "rev-vdW-DF2": 0.49, "RPBE": 0.53}, {"member": "Pt", "note": "From above the atom relaxes as far as it does from below, so no barrier was found on the way in. What holds it back is the depth of its minimum. Another drop stopped further out, at a height of 2.3 Å and 3.1 eV higher in r²SCAN+rVV10, and the hop in from there wasn't climbed. In r²SCAN+rVV10 the opening holds the atom 4.3 eV more tightly than the perfect sheet does, so getting away costs more than passing.", "r²SCAN+rVV10": 0.0}, {"member": "Au", "note": "A trap lies on the path, out of which the atom has to climb about 2.5 eV in r²SCAN+rVV10, more than the barrier from above. In r²SCAN+rVV10 the opening holds the atom 2.9 eV more tightly than the perfect sheet does, so getting away costs more than passing.", "r²SCAN+rVV10": 0.55, "HSE06+rVV10": 0.56, "rev-vdW-DF2": 0.56, "RPBE": 0.58}, {"member": "Pb", "note": "A trap lies on the path, out of which the atom has to climb about 1.7 eV in r²SCAN+rVV10, more than the barrier from above. In r²SCAN+rVV10 the opening holds the atom 2.1 eV more tightly than the perfect sheet does, so getting away costs more than passing.", "r²SCAN+rVV10": 1.02, "HSE06+rVV10": 0.63, "rev-vdW-DF2": 1.1, "RPBE": 1.3}, {"member": "Bi", "note": "A trap lies on the path, out of which the atom has to climb about 2.2 eV in r²SCAN+rVV10, more than the barrier from above. In r²SCAN+rVV10 the opening holds the atom 2.3 eV more tightly than the perfect sheet does, so getting away costs more than passing.", "r²SCAN+rVV10": 1.24, "HSE06+rVV10": 1.11, "rev-vdW-DF2": 1.22, "RPBE": 1.37}], "agreement": {"margin": 0.1, "all methods": {"on_each_member's_sign": {"agree": 24, "disagree": 0, "too_close_to_tell": 8}, "on_each_pair's_order": {"agree": 326, "disagree": 38, "too_close_to_tell": 132}}, "HSE06+rVV10 against r²SCAN+rVV10": {"on_each_member's_sign": {"agree": 25, "disagree": 0, "too_close_to_tell": 7}, "on_each_pair's_order": {"agree": 366, "disagree": 7, "too_close_to_tell": 123}, "mean_difference": -0.0862, "mean_absolute_difference_as_percent_of_the_mean_size": 19.9, "mean_absolute_difference_in_changes_between_members_as_percent_of_their_mean_size": 24.3}, "rev-vdW-DF2 against r²SCAN+rVV10": {"on_each_member's_sign": {"agree": 28, "disagree": 0, "too_close_to_tell": 4}, "on_each_pair's_order": {"agree": 379, "disagree": 5, "too_close_to_tell": 112}, "mean_difference": -0.0159, "mean_absolute_difference_as_percent_of_the_mean_size": 11.6, "mean_absolute_difference_in_changes_between_members_as_percent_of_their_mean_size": 16.3}, "RPBE against r²SCAN+rVV10": {"on_each_member's_sign": {"agree": 28, "disagree": 0, "too_close_to_tell": 4}, "on_each_pair's_order": {"agree": 377, "disagree": 6, "too_close_to_tell": 113}, "mean_difference": 0.0256, "mean_absolute_difference_as_percent_of_the_mean_size": 14.4, "mean_absolute_difference_in_changes_between_members_as_percent_of_their_mean_size": 18.9}}}, {"quantity": "the atom's binding energy in the deepest minimum that was found at the opening with the sheet's atoms in their places, from the free atom (positive where it binds), in eV", "methods_and_checks": ["Plane-wave PAW DFT in our DFT code, on a neutral, free-standing sheet. r²SCAN+rVV10 (in TaS₂ and NbS₂, rev-vdW-DF2) relaxed the minima and paths, which the learned potential PET-MAD-S 1.6 proposed, and the other functionals are single points at its structures. The barriers are unchecked, as we found no measured one for a metal's passage through a known opening. Against related measurements, mostly on supported sheets or bulk crystals, r²SCAN+rVV10 missed two of our marks. Taking a top under the free atom's energy plus 0.3 eV as passable, it gave 4 of 5 reported outcomes (3 of them inferred with DFT's help), but not the only one that was blocked, Au at bilayer silica. For K on graphene it gave a binding 46% (0.46 eV) stronger, and a height just over 7% lower, than those on graphite, against marks of 25% and 7%. It met our marks on 6 bond lengths in graphene's holes (1.2% off on average; 4 are EXAFS fits of N-doped carbon powders) and on adatoms' sites and magnetism (5 of 6 right, but not Co's site). The search can miss a lower path or minimum. A second one, with other random starts and twice the effort, moved 5 of 58 random cases' barriers by over 0.1 eV: one down by 0.4 eV (53%), and four up by 8 to 14%. Another learned potential led DFT to a barrier over 0.1 eV lower in 2 of 27 (by 4 to 5%), and to such a deeper minimum in 1 of 28 (by 7% of its binding). Cells about twice as large moved 10 barriers by 0.05 eV on average (1.5% of their mean, but 45% of the smallest), and their binding energies by up to 7%, though the cases that depend most on the k-mesh weren't among them. In 4 cases VASP, on the same structures, differed by up to 0.02 eV in the barrier (at most 8%) and up to 0.13 eV in the binding energy (29% of that one)."], "members": [{"member": "Li", "r²SCAN+rVV10": 3.21, "HSE06+rVV10": 3.29, "rev-vdW-DF2": 3.0, "RPBE": 2.87}, {"member": "Na", "r²SCAN+rVV10": 2.08, "HSE06+rVV10": 2.04, "rev-vdW-DF2": 1.77, "RPBE": 1.55}, {"member": "Mg", "r²SCAN+rVV10": 3.59, "HSE06+rVV10": 3.62, "rev-vdW-DF2": 2.98, "RPBE": 2.79}, {"member": "Al", "r²SCAN+rVV10": 5.45, "HSE06+rVV10": 5.78, "rev-vdW-DF2": 4.93, "RPBE": 4.62}, {"member": "K", "r²SCAN+rVV10": 2.47, "HSE06+rVV10": 2.43, "rev-vdW-DF2": 2.13, "RPBE": 1.84}, {"member": "Ca", "r²SCAN+rVV10": 5.16, "HSE06+rVV10": 5.05, "rev-vdW-DF2": 4.61, "RPBE": 4.04}, {"member": "Sc", "r²SCAN+rVV10": 8.85, "HSE06+rVV10": 8.89, "rev-vdW-DF2": 8.41, "RPBE": 7.79}, {"member": "Ti", "note": "The top is a crossing of two electronic states, and not a smooth saddle. Other functionals would put that crossing elsewhere, so their single points there are probably too low.", "r²SCAN+rVV10": 9.38, "HSE06+rVV10": 9.32, "rev-vdW-DF2": 9.63, "RPBE": 8.94}, {"member": "V", "r²SCAN+rVV10": 8.71, "HSE06+rVV10": 8.14, "rev-vdW-DF2": 9.23, "RPBE": 8.47}, {"member": "Cr", "r²SCAN+rVV10": 6.95, "HSE06+rVV10": 6.55, "rev-vdW-DF2": 7.44, "RPBE": 6.67}, {"member": "Mn", "r²SCAN+rVV10": 6.33, "HSE06+rVV10": 5.72, "rev-vdW-DF2": 6.71, "RPBE": 6.0}, {"member": "Fe", "r²SCAN+rVV10": 6.84, "HSE06+rVV10": 5.87, "rev-vdW-DF2": 7.31, "RPBE": 6.45}, {"member": "Co", "r²SCAN+rVV10": 6.68, "HSE06+rVV10": 5.69, "rev-vdW-DF2": 7.15, "RPBE": 6.23}, {"member": "Ni", "r²SCAN+rVV10": 6.47, "HSE06+rVV10": 5.8, "rev-vdW-DF2": 6.48, "RPBE": 5.63}, {"member": "Cu", "r²SCAN+rVV10": 4.69, "HSE06+rVV10": 4.32, "rev-vdW-DF2": 4.11, "RPBE": 3.45}, {"member": "Zn", "r²SCAN+rVV10": 2.38, "HSE06+rVV10": 2.54, "rev-vdW-DF2": 1.64, "RPBE": 1.23}, {"member": "Ga", "r²SCAN+rVV10": 4.02, "HSE06+rVV10": 4.32, "rev-vdW-DF2": 3.56, "RPBE": 3.02}, {"member": "Sr", "r²SCAN+rVV10": 4.29, "HSE06+rVV10": 4.36, "rev-vdW-DF2": 3.7, "RPBE": 3.06}, {"member": "Y", "r²SCAN+rVV10": 8.93, "HSE06+rVV10": 9.36, "rev-vdW-DF2": 8.43, "RPBE": 7.72}, {"member": "Zr", "r²SCAN+rVV10": 10.9, "HSE06+rVV10": 11.56, "rev-vdW-DF2": 10.98, "RPBE": 10.13}, {"member": "Nb", "r²SCAN+rVV10": 11.14, "HSE06+rVV10": 11.49, "rev-vdW-DF2": 11.52, "RPBE": 10.5}, {"member": "Mo", "r²SCAN+rVV10": 9.87, "HSE06+rVV10": 10.08, "rev-vdW-DF2": 10.58, "RPBE": 9.42}, {"member": "Ru", "r²SCAN+rVV10": 9.4, "HSE06+rVV10": 9.34, "rev-vdW-DF2": 9.76, "RPBE": 8.56}, {"member": "Rh", "r²SCAN+rVV10": 8.44, "HSE06+rVV10": 8.39, "rev-vdW-DF2": 8.62, "RPBE": 7.45}, {"member": "Pd", "r²SCAN+rVV10": 6.22, "HSE06+rVV10": 6.06, "rev-vdW-DF2": 5.67, "RPBE": 4.62}, {"member": "Cd", "r²SCAN+rVV10": 1.8, "HSE06+rVV10": 2.02, "rev-vdW-DF2": 1.08, "RPBE": 0.47}, {"member": "In", "r²SCAN+rVV10": 3.63, "HSE06+rVV10": 4.03, "rev-vdW-DF2": 3.06, "RPBE": 2.41}, {"member": "Sn", "r²SCAN+rVV10": 4.2, "HSE06+rVV10": 4.79, "rev-vdW-DF2": 4.0, "RPBE": 3.2}, {"member": "Sb", "r²SCAN+rVV10": 3.16, "HSE06+rVV10": 3.86, "rev-vdW-DF2": 3.3, "RPBE": 2.37}, {"member": "Cs", "r²SCAN+rVV10": 2.69, "HSE06+rVV10": 2.67, "rev-vdW-DF2": 2.34, "RPBE": 1.98}, {"member": "Hf", "r²SCAN+rVV10": 11.31, "HSE06+rVV10": 11.7, "rev-vdW-DF2": 10.81, "RPBE": 10.07}, {"member": "Ta", "r²SCAN+rVV10": 12.31, "HSE06+rVV10": 12.65, "rev-vdW-DF2": 12.1, "RPBE": 11.25}, {"member": "W", "r²SCAN+rVV10": 11.58, "HSE06+rVV10": 11.95, "rev-vdW-DF2": 11.98, "RPBE": 10.82}, {"member": "Re", "r²SCAN+rVV10": 10.25, "HSE06+rVV10": 10.25, "rev-vdW-DF2": 10.34, "RPBE": 9.23}, {"member": "Ir", "r²SCAN+rVV10": 9.76, "HSE06+rVV10": 10.08, "rev-vdW-DF2": 9.76, "RPBE": 8.55}, {"member": "Pt", "r²SCAN+rVV10": 7.98, "HSE06+rVV10": 8.22, "rev-vdW-DF2": 7.61, "RPBE": 6.46}, {"member": "Au", "r²SCAN+rVV10": 4.3, "HSE06+rVV10": 4.5, "rev-vdW-DF2": 3.77, "RPBE": 2.7}, {"member": "Pb", "r²SCAN+rVV10": 3.27, "HSE06+rVV10": 3.84, "rev-vdW-DF2": 3.23, "RPBE": 2.3}, {"member": "Bi", "r²SCAN+rVV10": 2.68, "HSE06+rVV10": 3.44, "rev-vdW-DF2": 2.93, "RPBE": 1.92}], "agreement": {"margin": 0.1, "all methods": {"on_each_member's_sign": {"agree": 39, "disagree": 0}, "on_each_pair's_order": {"agree": 679, "disagree": 33, "too_close_to_tell": 29}}, "HSE06+rVV10 against r²SCAN+rVV10": {"on_each_member's_sign": {"agree": 39, "disagree": 0}, "on_each_pair's_order": {"agree": 703, "disagree": 11, "too_close_to_tell": 27}, "mean_difference": 0.0677, "mean_absolute_difference_as_percent_of_the_mean_size": 5.1, "mean_absolute_difference_in_changes_between_members_as_percent_of_their_mean_size": 12.8}, "rev-vdW-DF2 against r²SCAN+rVV10": {"on_each_member's_sign": {"agree": 39, "disagree": 0}, "on_each_pair's_order": {"agree": 712, "disagree": 13, "too_close_to_tell": 16}, "mean_difference": -0.121, "mean_absolute_difference_as_percent_of_the_mean_size": 6.0, "mean_absolute_difference_in_changes_between_members_as_percent_of_their_mean_size": 13.3}, "RPBE against r²SCAN+rVV10": {"on_each_member's_sign": {"agree": 39, "disagree": 0}, "on_each_pair's_order": {"agree": 708, "disagree": 11, "too_close_to_tell": 22}, "mean_difference": -0.887, "mean_absolute_difference_as_percent_of_the_mean_size": 13.8, "mean_absolute_difference_in_changes_between_members_as_percent_of_their_mean_size": 11.6}}}]}